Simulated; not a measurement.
{"formula": "Sr2CuAu6Al", "space_group": "C2/m", "property": "electric field gradients and quadrupole couplings", "method": {"name": "r²SCAN", "program": "dft", "known_error": "These runs use's own PAW data, which differ from the ground state's."}, "notes": ["The gradients are for atoms at rest. Vzz is the tensor's principal value of largest size. A coupling is the size of eQVzz/h, for the isotope's tabulated quadrupole moment Q (Stone, IAEA, INDC(NDS)-0833, 2021). A site's number counts its element's sites in the structure's order.", "Spin–orbit coupling is left out, which can move the gradients at and beside Au. In our tests it moved some heavy elements' by next to nothing, and Bi's in Bi₂Se₃ by over half."], "caution": "Some of these results are doubtful; see the notes after them.", "structure": {"cell": {"a": 12.557, "b": 5.667, "c": 8.558, "beta": 131.62}, "sites": [["Sr", "4i", 0.2594, 0, 0.8098], ["Cu", "2a", 0, 0, 0], ["Au", "4i", 0.248, 0, 0.3682], ["Au", "8j", 0.0121, 0.2461, 0.2667], ["Al", "2d", 0, 0.5, 0.5]], "relaxed_in": "r²SCAN", "starting_structure": "a calculated one from the Alexandria database"}, "values": {"sites": {"Sr": {"Vzz_1e21_V_per_m2": 2.19, "asymmetry": 0.18, "isotope": "87Sr", "quadrupole_coupling_size_MHz": 16.1, "highest_NQR_line_MHz": 2.68}, "Cu": {"Vzz_1e21_V_per_m2": -4.22, "asymmetry": 0.69, "isotope": "63Cu", "quadrupole_coupling_size_MHz": 22.5, "highest_NQR_line_MHz": 12.1}, "Au1": {"Vzz_1e21_V_per_m2": -25.2, "asymmetry": 0.22, "Vzz_axis": "at 24° to its shortest bond (to Al)", "isotope": "197Au", "quadrupole_coupling_size_MHz": 333, "highest_NQR_line_MHz": 168}, "Au2": {"Vzz_1e21_V_per_m2": -24.5, "asymmetry": 0.04, "Vzz_axis": "at 32° to its shortest bond (to Al)", "isotope": "197Au", "quadrupole_coupling_size_MHz": 324, "highest_NQR_line_MHz": 162}, "Al": {"Vzz_1e21_V_per_m2": -2.44, "asymmetry": 0.1, "isotope": "27Al", "quadrupole_coupling_size_MHz": 8.64, "highest_NQR_line_MHz": 2.59}}}, "ground_state": {"method": "r²SCAN", "program": "dft", "energy_above_hull_meV_per_atom": 73, "magnetic_order": "none"}, "notes_on_the_results": {"notes": ["By Löwdin's projections in the DFT code, Au1's d orbitals hold 9.72 electrons, and dxy + dx²−y² − (dxz + dyz)/2 − dz² is +0.06, with z along the axis of Vzz; Au2's d orbitals hold 9.70 electrons, and dxy + dx²−y² − (dxz + dyz)/2 − dz² is +0.06, with z along the axis of Vzz. These counts move charge from anions to cations, so they compare only between sites with like neighbours, and to about 0.03 electron. A positive imbalance makes Vzz more positive, but uneven p orbitals, which aren't counted, often outweigh it.", "The gradient at Au1 and Au2 is less sure than the known error says. Those of linear gold(I) were 11 to 38% too small, and those of square-planar gold(III) up to 1.9 mm/s off, most of all where the measured one is near zero.", "At Sr, Cu and Al, a coarser mesh of k-points may change the gradient by up to a quarter, or by 0.04 × 10²¹ V/m² where it is small."]}, "run_times": {"this_property": ["r²SCAN single point with electric field gradients (10 atoms, 2,025 k-points): 59 s on 16 vCPUs (Intel Xeon).", "r²SCAN single point with electric field gradients on a coarser k-mesh as a check (10 atoms, 864 k-points): 3.8 min on 4 vCPUs (Intel Xeon).", "r²SCAN single point (10 atoms, 384 k-points): 19 s on 16 vCPUs (AMD EPYC).", "Together these used 36 vCPU-minutes."]}}